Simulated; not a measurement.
{"formula": "BiCdIrO6", "space_group": "P-31c", "property": "orbital make-up of the electronic states", "method": {"name": "r²SCAN, with Löwdin's projections of the states", "program": "our DFT code", "known_error": "In our tests on 61 crystals, our DFT code and VASP agreed within 0.05 eV on a centre and 1 point on a share nine times in ten, but another choice of orbitals often changes a share by 10 to 60% of itself, and typically moves a centre by 0.1 eV, or by 0.3 for an early metal's d and 0.7 for a metal's p."}, "notes": ["Our DFT code projects the states on free atoms' orbitals, made orthogonal by Löwdin's method, and our own script averages over energy, so counts and shares are approximate.", "A shell's centre is the mean energy of the middle 80% of its filled states, over all its element's atoms, and its marks are the means around their 10% and 90% points. Its count includes its share of the bonds, so a formally empty shell has one too.", "What a shell has below the lowest energy that is counted, as in the 2s bands of N, O and F, is left out, so its count can be short.", "In our tests against measurement (in arXiv:1505.05245 and arXiv:2007.11150), r²SCAN put the d states of Zn and Cd 1.6 to 3.2 eV too high.", "Energies are from the valence-band top, and states are counted down to −12 eV, or −17 for Bi 6s and Cd 4d. A shell may have gaps between its marks, so its centre is a mean and needn't be a level. Weight in a distant band can pull a mark far out, and the centre too.", "The shares of the highest filled and the lowest empty state are means over any states that are degenerate with them. Those within 0.3 eV can differ, since a flatter band nearby can outweigh that state.", "The rest of the states lies in shells that aren't named, such as most elements' outer s, or in no orbital, as between the atoms. Most metals' empty p shells aren't projected on, so their neighbours' counts and shares take in part of that weight.", "These states are calculated without spin–orbit coupling, which would split Bi 6p and Ir 5d, and could mix or swap the make-up of the band edges.", "The remaining notes are on the crystal's structure and ground state.", "The ground state's two gaps alone don't show whether spin–orbit coupling has inverted the bands.", "With spin–orbit coupling a gap in r²SCAN is usually too narrow, unless the bands are inverted, so it needn't be nearer the real one than the gap without.", "The magnetic orders were compared without spin–orbit coupling, which is strong on Ir, and can change which is lowest.", "r²SCAN can choose the wrong magnetic order, or give one to a crystal that really has none."], "caution": "The crystal's structure or ground state is in some doubt; see the notes after the results.", "structure": {"cell": {"a": 5.466, "c": 9.178}, "sites": [["Bi", "2c", "1/3", "2/3", 0.25], ["Cd", "2b", 0, 0, 0], ["Ir", "2d", "2/3", "1/3", 0.25], ["O", "12i", 0.0348, 0.3752, 0.6341]], "relaxed_in": "r²SCAN", "starting_structure": "a calculated one from the Alexandria database"}, "values": {"filled_shells": {"Bi 6s": {"electrons_per_atom": 1.3, "centre_eV": -8.92, "lower_mark_eV": -10.0, "upper_mark_eV": -2.0}, "Bi 6p": {"electrons_per_atom": 1.1, "centre_eV": -4.69, "lower_mark_eV": -7.0, "upper_mark_eV": -1.9}, "Cd 4d": {"electrons_per_atom": 9.9, "centre_eV": -6.94, "lower_mark_eV": -7.6, "upper_mark_eV": -5.1}, "Ir 5d": {"electrons_per_atom": 6.1, "centre_eV": -4.63, "lower_mark_eV": -7.1, "upper_mark_eV": -0.4}, "O 2p": {"electrons_per_atom": 4.9, "centre_eV": -3.27, "lower_mark_eV": -6.7, "upper_mark_eV": -1.0}}, "shares_within_0.3_eV_of_the_valence_band_top_percent": {"O 2p": 59, "Ir 5d": 33, "Bi 6s": 3, "Bi 6p": 1, "Cd 4d": 1, "the rest": 3}, "shares_within_0.3_eV_of_the_conduction_band_bottom_percent": {"Ir 5d": 50, "O 2p": 43, "Bi 6p": 3, "Cd 4d": 1, "Bi 6s": 1, "the rest": 4}, "shares_of_the_highest_filled_state_percent": {"O 2p": 67, "Ir 5d": 23, "Bi 6s": 8, "Cd 4d": 1, "the rest": 2}, "shares_of_the_lowest_empty_state_percent": {"Ir 5d": 55, "O 2p": 35, "Bi 6p": 4, "Cd 4d": 1, "the rest": 5}}, "ground_state": {"method": "r²SCAN", "program": "our DFT code", "energy_above_hull_meV_per_atom": 36, "magnetic_order": "antiferromagnetic"}, "notes_on_the_results": {"notes": ["The remaining notes are on the crystal's structure and ground state.", "Without a U, the gap in r²SCAN of a compound with moments on an open d shell can be several times too narrow."]}, "run_times": {"this_property": ["Our DFT code, r²SCAN single point with density of states (18 atoms, 144 k-points, 864-point k-mesh for the density of states, spin-polarised): 88 s on 16 vCPUs (Intel Xeon)."]}}